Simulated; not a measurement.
{"film": "amorphous In–Ga oxide (In:Ga = 1:1)", "defect": "an oxygen vacancy", "method": "Plane-wave PAW DFT in VASP 6.6.1, with the potentials In_d, Ga_d_GW, Zn, O and H, at 450 eV, in a periodic amorphous cell of about 72 metal atoms, made self-consistent at the one k-point (¼, ¼, ¼). Each run begins with a rough one in PBEsol, which in a charged cell gives a BRMIX warning, as it starts from neutral atoms. Every run is a single point at a structure that r²SCAN relaxed in our DFT code, in a cell that a learned potential had quenched. A defect's structure is a minimum from a search about one site. It needn't be the lowest there, nor its charge the stable one. The cell has one defect for about 100 O, and a uniform background cancels any charge. Its O are matched to the perfect film's by the least movement, which also names any vacant site, and a distance from the defect is from the nearest of that site and its H. The O K edge is the absorption of X-rays by one O's 1s electron, in the dipole approximation, as the mean of three polarisations. The cell is made self-consistent, without spin, with a whole 1s electron or half of one taken from that O and from the cell, in the meta-GGA r²SCAN or LAK. With that density held, the empty levels are found at four special k-points. A line's energy is its level, plus the cost in total energy of the whole hole in the same functional, plus one constant for each method, which puts crystalline ZnO's highest peak at 537.6 eV, the median of seven published spectra, which span 1.1 eV. Lines are Gaussians, 1 eV wide at half height, and there are no vibrations or excitations of a second electron. Everything is for 528 to 548 eV. The edge is where the cross-section first reaches 0.25 Mb, the mean energy is weighted by it, and a peak is a maximum that stands out by 3% of the highest. An initial-state shift is the depth of r²SCAN's 1s level with no hole, less the mean in the perfect cell. For that, the levels of the half of the atoms that lie furthest from the defect are aligned with the perfect cell's. The O is the hydroxyl's, or at a vacancy the one within 4 Å whose level the vacancy changes most, up or down. It's compared with the O at the same site of the perfect film. A film's spectrum would be the mean over all its O. In, Ga and Zn count as bonded to O within 2.65, 2.35 and 2.5 Å, and to H within 2.45, 2.2 and 2.25, and H to O within 1.3.", "film's_making": "The film is modelled by 8 cubic, periodic and stoichiometric cells of 180 atoms, with no surface and no hydrogen of their own. A learned potential cooled each from a melt, at 10 K/ps from 1,900 to 700 K, at no pressure. r²SCAN relaxed the cells to zero pressure, though a cube keeps a shear stress of about 1 GPa, and aged them: it put a vacancy (neutral, and +2) or a proton at each O, or a hydride beside each metal atom, relaxed, undid that and relaxed again, and kept any form that was over 0.04 eV lower with no O–O or metal–metal bond. A wider search can still find lower ones. A sputtered or ALD film isn't made so, and its structure may differ.", "known_errors": "At three sites in r²SCAN with a whole hole, a 3×3×3 mesh in place of the four k-points changed the cross-section by 1% on average, and moved the edge and peaks by at most 0.1 eV, though a faint peak can come or go. No larger cell was tried, and no second code has repeated a spectrum.", "lab_check": "Six measured peaks of crystalline β-Ga₂O₃, In₂O₃ and Mg(OH)₂ were compared with our nearest ones. On the scale that we had fixed beforehand, from the highest peaks of ZnO and MgO, r²SCAN's with a whole hole were 1.0 eV off on average, or 30% of the peaks' spacing, which misses our bar of 15%. That matched different peaks of MgO, so after seeing the spectra we set the scale here on ZnO alone. On it the miss is 0.5 eV (15%) with a whole hole in either functional, which is no fresh test. Half a hole does as well on the oxides, but gives no separate first peak in the hydroxide. The heights weren't checked, and we found no measured spectrum of a film like these or of a defect.", "series": "O K edges: oxygen vacancies in amorphous In–Ga oxide (In:Ga = 1:1)", "cell": {"name": "cell 4, site 91", "atoms_with_no_defect": "In36 Ga36 O108", "side_Å": 13.31, "film's_density_g/cm³": 6.02}, "charge": "0", "metals_about_the_vacant_site_in_the_perfect_film": "In3Ga", "atoms_within_4_Å_of_the_defect_or_described_below,_by_their_numbers_in_this_cell,_xyz_in_Å": "the vacant site: 0.00 0.00 0.00; Ga 52: 0.84 1.05 -1.21; In 15: 0.29 -1.77 -0.30; In 21: -1.81 0.95 0.82; O 128: 1.67 1.44 0.86; In 17: 1.01 -0.06 2.29; O 115: 0.80 -2.11 1.87; O 168: 0.08 0.74 -2.89; O 165: -1.03 0.44 2.81; O 164: 2.63 0.73 -1.47; O 118: -0.88 2.86 1.03; O 80: -3.08 -0.66 0.43; O 96: -2.20 2.00 -1.20; O 169: 0.64 2.95 -1.33; Ga 60: 3.28 0.41 0.23; O 104: -0.11 -2.39 -2.31; O 136: -1.13 -3.11 0.44; Ga 69: -1.72 1.10 -2.78; O 102: -2.46 -0.58 -2.44; O 157: 3.04 -0.75 1.66; O 85: 2.10 -2.80 -0.96; Ga 54: -2.69 -2.29 1.09; In 12: 1.34 3.59 0.63", "O": "atom 128", "is": "the most changed O within 4 Å", "neighbours_(and_how_many_O_each_metal_has)": "Ga at 2.02 Å (5 O), In at 2.17 Å (5 O), In at 2.19 Å (6 O), Ga at 2.27 Å (4 O)", "from_the_defect_Å": 2.37, "in_the_perfect_film": "Ga at 1.95 Å (5 O), In at 2.11 Å (6 O), In at 2.16 Å (6 O)", "moved_from_there_Å": 0.48, "initial-state_shift_in_r²SCAN_eV": 0.39, "of_which_the_change_from_the_perfect_film_eV": 0.57, "absorption_in_the_perfect_film": {"cross-section_in_Mb_at_every_0.5_eV_from_528_eV": {"r²SCAN, whole hole": "0.00 0.00 0.00 0.00 0.00 0.02 0.07 0.20 0.42 0.66 0.83 0.95 1.02 0.88 0.58 0.47 0.53 0.63 0.73 0.81 0.87 0.88 0.85 0.77 0.63 0.53 0.46 0.39 0.34 0.30 0.32 0.34 0.32 0.31 0.29 0.28 0.29 0.30 0.33 0.36 0.37", "r²SCAN, half a hole": "0.00 0.00 0.00 0.00 0.01 0.05 0.13 0.26 0.41 0.57 0.77 0.99 1.05 0.88 0.65 0.58 0.63 0.72 0.83 0.93 0.98 0.99 1.04 1.02 0.92 0.81 0.67 0.53 0.42 0.40 0.41 0.39 0.37 0.35 0.33 0.33 0.34 0.35 0.37 0.39 0.38", "LAK, whole hole": "0.00 0.00 0.00 0.00 0.00 0.02 0.07 0.21 0.42 0.66 0.82 0.93 0.99 0.87 0.61 0.48 0.51 0.60 0.69 0.77 0.83 0.84 0.82 0.76 0.63 0.51 0.45 0.39 0.34 0.31 0.32 0.34 0.32 0.30 0.28 0.27 0.28 0.29 0.32 0.35 0.36"}, "peaks_in_eV_(and_Mb)": {"r²SCAN, whole hole": "533.9 (1.02), 538.3 (0.88), 543.5 (0.34)", "r²SCAN, half a hole": "533.8 (1.06), 539.2 (1.05)", "LAK, whole hole": "533.9 (0.99), 538.4 (0.84), 543.5 (0.34)"}, "edge_eV": {"r²SCAN, whole hole": 531.61, "r²SCAN, half a hole": 531.46, "LAK, whole hole": 531.61}, "mean_energy_eV": {"r²SCAN, whole hole": 538.3, "r²SCAN, half a hole": 538.53, "LAK, whole hole": 538.29}}, "absorption_with_the_defect": {"cross-section_in_Mb_at_every_0.5_eV_from_528_eV": {"r²SCAN, whole hole": "0.00 0.00 0.00 0.00 0.00 0.04 0.20 0.47 0.55 0.54 0.71 0.83 0.89 0.91 0.84 0.65 0.55 0.58 0.65 0.65 0.68 0.71 0.69 0.66 0.61 0.56 0.55 0.53 0.46 0.41 0.40 0.40 0.37 0.32 0.28 0.24 0.23 0.25 0.28 0.29 0.30", "r²SCAN, half a hole": "0.00 0.00 0.00 0.00 0.03 0.13 0.34 0.52 0.53 0.57 0.72 0.89 0.99 1.00 0.90 0.75 0.68 0.73 0.76 0.78 0.81 0.82 0.82 0.81 0.76 0.76 0.77 0.68 0.57 0.53 0.52 0.49 0.43 0.37 0.30 0.27 0.28 0.30 0.31 0.31 0.32", "LAK, whole hole": "0.00 0.00 0.00 0.00 0.00 0.05 0.24 0.49 0.53 0.53 0.72 0.82 0.86 0.88 0.81 0.63 0.54 0.56 0.62 0.61 0.64 0.68 0.65 0.63 0.59 0.53 0.52 0.51 0.46 0.41 0.40 0.41 0.37 0.32 0.27 0.23 0.22 0.25 0.27 0.29 0.30"}, "peaks_in_eV_(and_Mb)": {"r²SCAN, whole hole": "534.4 (0.92), 538.5 (0.71)", "r²SCAN, half a hole": "534.3 (1.00), 538.2 (0.82)", "LAK, whole hole": "531.8 (0.54), 534.5 (0.88), 538.5 (0.68)"}, "edge_eV": {"r²SCAN, whole hole": 531.1, "r²SCAN, half a hole": 530.8, "LAK, whole hole": 531.03}, "mean_energy_eV": {"r²SCAN, whole hole": 538.16, "r²SCAN, half a hole": 538.25, "LAK, whole hole": 538.14}}, "change_from_the_perfect_film_eV": {"edge": {"r²SCAN, whole hole": -0.52, "r²SCAN, half a hole": -0.66, "LAK, whole hole": -0.59}, "mean energy": {"r²SCAN, whole hole": -0.15, "r²SCAN, half a hole": -0.29, "LAK, whole hole": -0.16}}, "run_times": ["r²SCAN ground state, with core levels and field gradients, in VASP, 2 runs (179 to 180 atoms): 712 to 800 s each on 16 vCPUs (AMD EPYC).", "r²SCAN single point with a core hole, and its absorption at that density, in VASP, 2 runs (179 to 180 atoms): 2,324 to 2,851 s each on 16 vCPUs (AMD EPYC, Intel Xeon).", "r²SCAN single point with half a core hole, and its absorption at that density, in VASP, 2 runs (179 to 180 atoms): 2,967 to 3,693 s each on 16 vCPUs (AMD EPYC).", "LAK single point with a core hole, and its absorption at that density, in VASP, 2 runs (179 to 180 atoms): 3,425 to 3,887 s each on 16 vCPUs (AMD EPYC).", "LAK ground state, with core levels and field gradients, in VASP, 2 runs (179 to 180 atoms): 802 to 837 s each on 16 vCPUs (Intel Xeon)."]}